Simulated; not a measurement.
{"formula": "Na2ScPuTe4", "space_group": "P2/m", "property": "Bader charges", "method": {"name": "r²SCAN+rVV10, with Bader's analysis of the density", "program": "our DFT code", "known_error": "In our tests on over 100 crystals, our DFT code's and VASP's mean charges of an element differed by 0.01 e in the median, and by about 0.3 e at most, in perchlorates, where our DFT code's match a calculation with all the electrons."}, "notes": ["A Bader charge is not an oxidation state: in a salt it's usually smaller, and in an alloy it also counts how the atoms share the space.", "Our own script averages the atoms' charges, and gives any maximum of the density on a bond between two like atoms of a non-metal or metalloid to those atoms.", "The values leave out spin–orbit coupling.", "The remaining notes are on the crystal's structure and ground state.", "A partly filled 5f shell has several states in r²SCAN, and a calculation can end in one that is up to 0.1 eV per atom above the lowest, with another gap and another ranking of the magnetic orders.", "With moments on an open 5f shell, the gap in r²SCAN+rVV10 was typically one to two thirds of HSE06's in our tests, both without spin–orbit coupling, which may narrow them.", "r²SCAN+rVV10 can choose the wrong magnetic order, or give one to a crystal that really has none."], "caution": "The crystal's structure or ground state is in some doubt; see the notes after the results.", "structure": {"cell": {"a": 7.613, "b": 4.35, "c": 7.783, "beta": 108.73}, "sites": [["Na", "1a", 0, 0, 0], ["Na", "1e", 0.5, 0.5, 0], ["Sc", "1f", 0, 0.5, 0.5], ["Pu", "1g", 0.5, 0, 0.5], ["Te", "2m", 0.2278, 0, 0.7267], ["Te", "2n", 0.2393, 0.5, 0.2652]], "relaxed_in": "r²SCAN+rVV10", "starting_structure": "a calculated one from the Alexandria database"}, "values": {"mean_charges_e": {"Na": 0.85, "Sc": 1.72, "Pu": 1.59, "Te": -1.26}, "mean_basin_volumes_Å3": {"Na": 10.1, "Sc": 12.2, "Pu": 22.8, "Te": 47.2}}, "ground_state": {"method": "r²SCAN+rVV10", "program": "our DFT code", "energy_above_hull_meV_per_atom": 13, "magnetic_order": "antiferromagnetic"}, "notes_on_the_results": {"notes": ["The remaining notes are on the crystal's structure and ground state.", "The ground state's moments on plutonium are the spins alone, without the orbital moments that spin–orbit coupling brings. The real moments on plutonium, and their order, may be quite different, or they may vanish."]}, "run_times": {"this_property": ["Our DFT code, r²SCAN+rVV10 single point with Bader charges (16 atoms, 105 k-points, spin-polarised): 6.8 min on 16 vCPUs (Intel Xeon)."]}}